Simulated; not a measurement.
{"title": "PH₂C(CH₃)₃(g) → PH₂* + C(CH₃)₃*, at an adatom and the nearest rest atom (bare Si and bare Si) on Si(111)-2×2 with adatoms", "sort": "dissociative adsorption", "process": "epitaxy on Si from the vapour, or its doping, pretreatment or contamination", "equation": "PH₂C(CH₃)₃(g) → PH₂* + C(CH₃)₃*", "surface": "Si(111)-2×2 with adatoms: one adatom over a second-layer atom (the T4 site) and one rest atom in each 2×2 unit, as a model of the clean face's larger reconstruction. It is clean. The site is an adatom and the nearest rest atom (Si and Si), which are bare. In the equation, * marks a group on the surface.", "molecules": ["tert-butylphosphine"], "series": [{"series": "dissociative adsorption, as the reaction changes (crystal: Si; face: (111)-2×2 with adatoms; cover of the other sites: none; at an adatom and the nearest rest atom (bare Si and bare Si))", "what_changes": "the reaction", "here": "PH₂C(CH₃)₃(g) → PH₂* + C(CH₃)₃*"}, {"series": "dissociative adsorption, as the crystal changes (reaction: PH₂C(CH₃)₃(g) → PH₂* + C(CH₃)₃*; face: (111)-2×2 with adatoms; cover of the other sites: none; site: an adatom and the nearest rest atom)", "what_changes": "the crystal", "here": "Si, at an adatom and the nearest rest atom (bare Si and bare Si)"}], "method": {"slab": "The slab has 8 atomic layers, and was built at the bulk's r²SCAN+rVV10 lattice constants. Its lowest two layers are held, as is the underside's ending of H. The top's reconstruction and cover were chosen, and weren't tested against others. For this record DFT relaxed all but the 36 held atoms of the slab's 111 (Si₉₉H₁₂), in a periodic cell of 13.31 by 13.31 Å at 60° (1.54 nm²) that is 30 Å high.", "dft": "Plane-wave PAW DFT in our DFT code, with a cutoff of 510 eV (around which the plane waves fade out), a 2×2 mesh of k-points shifted from Γ by 0.5 and 0.5 of a step, Gaussian smearing of 0.02 eV and a dipole correction. Each gas is one molecule in a box, at the same cutoff. Structures were converged on r²SCAN+rVV10's own forces, to 0.03 eV/Å unless a doubt says otherwise, by our optimiser, in which a learned potential only chooses the next point. Each energy is then a single point with a search for lower electronic states, magnetic ones included. The values in HSE06-D3(BJ), rev-vdW-DF2 and RPBE are such single points on r²SCAN+rVV10's structures, and not those methods' own minima or saddles. RPBE has no dispersion term, so can put a state that dispersion binds, as it does a large adsorbed molecule, far too high.", "search": "Paths were searched with the potential PET-MAD (PET-MAD-S 1.6, learned from r²SCAN without spin), with D3(BJ) added. From 4 choices of reacting atoms it relaxed 296 poses with the bonds half made, tried to climb from 24 of them to saddles, and drove the bonds from 30 other starts, and found 16 paths, repeats included. The choices were of these sorts: PH₂ goes to the Si adatom and C(CH₃)₃ to the Si rest atom; PH₂ goes to the Si rest atom and C(CH₃)₃ to the Si adatom. 2 of the lowest paths were then tried in DFT. A path, or another reaction altogether, may exist.", "warnings": "The optimiser's points go through the program's interface for dynamics, which can warn of a trajectory's energy whenever the search jumps to an unrelated structure. A real change of electronic state at a given structure shows against its single point, and is then listed as a doubt."}, "known_errors": ["This sort of step missed our check against measurements. Against 3 measured activation energies of hydrides' and HCl's sticking on Si(001) and Ge(001), with zero-point terms added and the lowest of our mechanisms for each, r²SCAN+rVV10 was off by 0.33 eV on average (98% of their mean size), and too low in each. On the same structures the error was 0.26 eV (77%) in HSE06-D3(BJ), 0.21 eV (62%) in rev-vdW-DF2, 0.19 eV (57%) in RPBE. An apparent activation energy of sticking is only a rough measure of the saddle's energy from the gas.", "In 94 random steps of this kind, a second search with two to four times the tries found a path more than 0.1 eV lower, or one with no barrier, in 6, where barriers averaged 1.0 eV. Six slower ones hadn't ended, and neither search can find a mechanism that wasn't among its routes.", "On our structures, mostly of non-metals, VASP's single points repeated 133 of r²SCAN+rVV10's barriers to 0.008 eV on average (1% of their mean size), and 159 reaction energies to 0.012 eV (1%). A finer k-mesh moved such values by under 0.01 eV on average (under 1%), and by 0.17 eV at most.", "Energies are electronic ones, extrapolated to no smearing, with no zero-point, thermal or entropy terms and no spin–orbit coupling. They hold for this slab and coverage, and the slab's size wasn't varied for this case."], "doubts": ["Some of these results are doubtful; see the notes after them."], "reacting_bonds": {"where_the_product's_search_began": "PH₂ goes to the Si rest atom and C(CH₃)₃ to the Si adatom", "bonds_to_form": ["P112–Si3", "C113–Si110"], "bonds_to_break": ["P112–C113"]}, "outcome": "No path for this step was found, so the barrier is unknown. One search ended thus: “It reacted in another way first.” The product is the lowest that a separate search with the potential found, relaxed by DFT.", "values": [{"quantity": "barrier", "definition": "No path was found.", "eV": null}, {"quantity": "adsorption energy", "definition": "The energy of the adsorbed complex less that of the reactants apart. It's negative where the gas binds. In that state Si3–P112 formed already, though none of the step's bonds has parted. Only places near the reacting sites were searched.", "eV": {"r²SCAN+rVV10": -1.19, "HSE06-D3(BJ)": -1.5, "rev-vdW-DF2": -0.95, "RPBE": -0.15}, "agreement": "The slab's 3 methods with dispersion agree on the sign, and span 0.55 eV, or 46% of r²SCAN+rVV10's value. RPBE, without dispersion, has the same sign as r²SCAN+rVV10."}, {"quantity": "reaction energy", "definition": "The energy of the surface after the step less that of the reactants apart. It's negative where the step releases energy.", "eV": {"r²SCAN+rVV10": -2.47, "HSE06-D3(BJ)": -2.74, "rev-vdW-DF2": -2.25, "RPBE": -1.55}, "agreement": "The slab's 3 methods with dispersion agree on the sign, and span 0.49 eV, or 20% of r²SCAN+rVV10's value. RPBE, without dispersion, has the same sign as r²SCAN+rVV10."}], "notes": ["HSE06-D3(BJ)'s values are less sure, since the program warned of the adsorbed complex (dispersion reference change)."], "states": {"about": "All of these are r²SCAN+rVV10's, unless a key names another method. An atom's number is its place in the cell, and a bonded neighbour is any atom within about 1.3 times the sum of the covalent radii, which at a saddle can be a mere contact. Energies count from the surface before the step, with any arriving gas far away. Stiff vibrations are the harmonic ones above 1300 cm⁻¹, of the atoms around the reacting bonds alone. Bader's charges are left out where their basins were doubtful, and on a slab with covalent bonds between like atoms, where their signs can mislead. Löwdin's are on another scale, and are too positive by the electrons that their orbitals miss, as their mean shows. Atoms' moments are Hirshfeld's. A slab's gap and edges are those of the whole thin slab at its k-points, surface states and underside included, so they aren't the material's own. Those points omit Γ, so they can overstate even the slab's gap, and serve only to compare states. Where a molecule has no bound empty level, its LUMO is a state of its box. The dipole is the whole cell's, and is positive where its positive end is on top.", "in_order": [{"state": "the surface before the step", "is": "a minimum", "bonded_neighbours_Å": {"Si3": "Si15 2.35, Si17 2.35, Si14 2.35", "Si110": "Si16 2.40, Si2 2.46, Si4 2.47, Si6 2.47"}, "loewdin_charges_e": {"Si3": -0.18, "Si110": 0.15, "mean of all atoms": 0.04}, "gap_eV": {"r²SCAN+rVV10": 0.8, "HSE06-D3(BJ)": 1.12}, "band_edges_from_the_vacuum_eV": {"r²SCAN+rVV10": {"highest_filled": -5.12, "lowest_empty": -4.32}, "HSE06-D3(BJ)": {"highest_filled": -5.25, "lowest_empty": -4.12}}, "dipole_e_Å": -0.23}, {"state": "the arriving gas", "is": "a molecule of PC₄H₁₁", "lengths_Å": {"P112–C113": 1.88}, "stiff_vibrations_per_cm": [2367, 2375], "bonded_neighbours_Å": {"P112": "H127 1.42, H126 1.42, C113 1.88", "C113": "C118 1.53, C122 1.53, C114 1.53, P112 1.88"}, "loewdin_charges_e": {"P112": 0.2, "C113": -0.04, "mean of all atoms": 0.03}, "homo_lumo_gap_eV": {"r²SCAN+rVV10": 5.8, "HSE06-D3(BJ)": 6.06}}, {"state": "the adsorbed complex", "is": "a minimum off the path, the lowest that was found with the gas whole, which may lie at another site", "energy_eV": -1.19, "lengths_Å": {"P112–C113": 1.84, "P112–Si3": 2.29, "P112–Si14": 3.33}, "stiff_vibrations_per_cm": [2382, 2403], "bonded_neighbours_Å": {"Si3": "P112 2.29, Si15 2.34, Si17 2.34, Si14 2.35", "Si14": "Si3 2.35, Si26 2.38, Si2 2.40, Si12 2.40", "P112": "H127 1.41, H126 1.41, C113 1.84, Si3 2.29", "C113": "C122 1.53, C114 1.53, C118 1.53, P112 1.84"}, "loewdin_charges_e": {"Si3": 0.11, "Si14": 0.03, "P112": 0.61, "C113": -0.05, "mean of all atoms": 0.04}, "moments_muB": {"cell": 0.0, "Si109": 0.32, "Si110": -0.32}, "gap_eV": {"r²SCAN+rVV10": 0.29, "HSE06-D3(BJ)": 0.55}, "dipole_e_Å": 0.55}, {"state": "the surface after the step", "is": "a minimum", "energy_eV": -2.47, "lengths_Å": {"P112–Si3": 2.27, "C113–Si110": 1.91, "P112–C113": 4.85}, "stiff_vibrations_per_cm": [2348, 2357], "bonded_neighbours_Å": {"Si3": "P112 2.27, Si15 2.33, Si17 2.34, Si14 2.34", "Si110": "C113 1.91, Si4 2.45, Si2 2.47, Si6 2.47, Si16 2.68", "P112": "H127 1.42, H126 1.42, Si3 2.27", "C113": "C118 1.53, C122 1.53, C114 1.53, Si110 1.91"}, "loewdin_charges_e": {"Si3": 0.15, "Si110": 0.41, "P112": -0.01, "C113": -0.12, "mean of all atoms": 0.04}, "gap_eV": {"r²SCAN+rVV10": 0.69, "HSE06-D3(BJ)": 1.0}, "band_edges_from_the_vacuum_eV": {"r²SCAN+rVV10": {"highest_filled": -4.76, "lowest_empty": -4.07}, "HSE06-D3(BJ)": {"highest_filled": -4.92, "lowest_empty": -3.92}}, "dipole_e_Å": 0.07}]}, "structures": {"about": "Positions in Å of the reacting groups and the atoms that hold them, with the vacuum along +z. The slab is periodic in its plane, so two bonded atoms may be printed a cell apart. The minima and saddles are r²SCAN+rVV10's.", "the surface before the step": "Si2 8.93 0.10 17.57; Si3 5.55 1.92 18.18; Si4 12.09 1.92 17.57; Si6 8.93 3.75 17.57; Si14 6.58 0.13 17.06; Si15 3.48 1.93 17.06; Si16 9.98 1.93 16.45; Si17 6.58 3.72 17.06; Si110 9.98 1.92 18.85", "the surface after the step": "Si2 9.02 0.18 17.68; Si3 5.54 1.92 17.77; Si4 12.02 1.92 17.64; Si6 9.02 3.67 17.68; Si14 6.70 0.03 17.04; Si15 3.34 1.92 16.98; Si16 9.99 1.92 16.42; Si17 6.70 3.82 17.04; Si110 10.05 1.92 19.10; P112 5.52 1.93 20.04; C113 10.28 1.93 20.99; C114 11.04 3.20 21.36; H115 11.21 3.22 22.44; H116 12.01 3.26 20.86; H117 10.48 4.10 21.10; C118 8.93 1.89 21.70; H119 9.08 1.89 22.79; H120 8.31 2.75 21.46; H121 8.36 0.99 21.45; C122 11.11 0.69 21.36; H123 11.28 0.68 22.44; H124 10.60 -0.24 21.09; H125 12.08 0.70 20.86; H126 4.57 0.87 20.13; H127 4.51 2.94 20.12"}, "notes_on_the_results": {"doubts": ["In the adsorbed complex the surface's own atoms have moments of 1.6 μB in all, which the surface before the step lacks. The values include that change."]}, "run_times": ["relaxations with the learned potential PET-MAD and D3(BJ) (111 atoms): 31 s on 8 vCPUs (AMD EPYC).", "search for the step's paths with the learned potential PET-MAD and D3(BJ), 2 runs (127 atoms): 3,077 to 5,148 s each on 16 vCPUs (AMD EPYC, Intel Xeon).", "r²SCAN+rVV10 relaxation in our DFT code, with the learned potential PET-MAD choosing the steps, 14 runs (111 to 127 atoms): 46 to 1,216 s each on 16 vCPUs (AMD EPYC, Intel Xeon).", "r²SCAN+rVV10 single point in our DFT code, with a search for lower electronic states, 14 runs (111 to 127 atoms): 126 to 1,115 s each on 16 vCPUs (AMD EPYC, AMD EPYC 9755, Intel Xeon, Intel Xeon 6975P-C).", "r²SCAN+rVV10 relaxation of a molecule in our DFT code, with the learned potential PET-MAD choosing the steps (16 atoms): 19 s on 8 vCPUs (AMD EPYC).", "r²SCAN+rVV10 single point of a molecule in our DFT code, with a search for lower electronic states (16 atoms): 26 s on 8 vCPUs (AMD EPYC).", "r²SCAN+rVV10 search for saddles and their ends in our DFT code, with the learned potential PET-MAD choosing the steps, 2 runs (127 atoms): 2,502 to 5,725 s each on 16 vCPUs (AMD EPYC, Intel Xeon).", "search for the lowest product with the learned potential PET-MAD and D3(BJ) (127 atoms): 447 s on 16 vCPUs (AMD EPYC).", "rev-vdW-DF2 single point of a molecule in our DFT code, with a search for lower electronic states (16 atoms): 16 s on 8 vCPUs (AMD EPYC).", "RPBE single point of a molecule in our DFT code, with a search for lower electronic states (16 atoms): 11 s on 8 vCPUs (AMD EPYC).", "HSE06-D3(BJ) single point of a molecule in our DFT code, with a search for lower electronic states (16 atoms): 23 s on 8 vCPUs (AMD EPYC).", "rev-vdW-DF2 single point in our DFT code, with a search for lower electronic states, 4 runs (111 to 127 atoms): 88 to 452 s each on 16 vCPUs (AMD EPYC, Intel Xeon).", "RPBE single point in our DFT code, with a search for lower electronic states, 4 runs (111 to 127 atoms): 73 to 222 s each on 16 vCPUs (AMD EPYC, Intel Xeon).", "HSE06-D3(BJ) single point in our DFT code, with a search for lower electronic states (111 atoms): 20 s on one H200.", "HSE06-D3(BJ) single point in our DFT code, with a search for lower electronic states (127 atoms): 1,144 s on 16 vCPUs (Intel Xeon).", "r²SCAN+rVV10 force constants by finite differences in our DFT code, 4 runs (111 to 127 atoms): 598 to 9,179 s each on 16 vCPUs (AMD EPYC, Intel Xeon).", "r²SCAN+rVV10 force constants by finite differences in our DFT code (16 atoms): 229 s on 8 vCPUs (AMD EPYC).", "HSE06-D3(BJ) single point in our DFT code, with a search for lower electronic states, 2 runs (127 atoms): 20 to 21 s each on one H100."]}